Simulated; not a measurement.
{"step": "Ru(tmm)(CO)3* + O* → Ru(CH2C(CH)CH2)(CO)3* + OH*", "abbreviations": {"tmm": "trimethylenemethane, C4H6"}, "face": "Ru(10-15)", "about": "Part of a network of reactions for the thermal atomic layer deposition of Ru on itself. The slab was cut from the crystal at rev-vdW-DF2's lattice (a = 2.711, c = 4.276 Å), and is 7.2 Å thick, with its lowest 50% of atoms held. It has narrow (0001) terraces, between steps of both close-packed sorts. In rev-vdW-DF2's tests of this slab with Cl, CO and an adatom, a finer k-mesh than the energies' moved an energy of adsorption by up to 0.01 eV (0.6%), a wider cell (where the site was the same) by 0.01 eV (0.6%), and more held layers by 0.13 eV (7.0%), where the percentages are of those energies' mean size.", "method": "Plane-wave PAW DFT in our DFT code. rev-vdW-DF2 made the structures and vibrations, from starts that learned potentials proposed, and r²SCAN+rVV10, optB88-vdW and RPBE are single points on those structures. optB88-vdW is close kin to rev-vdW-DF2, so their agreement shows little, and RPBE has no dispersion, so it binds large fragments too weakly. A star marks what is adsorbed. Each fragment is alone in its cell on a clean face, where a film that grows is crowded and rough. Energies are electronic, with no zero-point energy unless they say so. The slab is Ru100, with its lowest 50 atoms held, in a cell of 1.69 nm² by 25 Å, with a dipole correction. Its k-mesh is 2×2 shifted for structures and 2×2 shifted for energies, which are extrapolated from a Gaussian smearing of 0.2 eV. Each energy had a search for lower electronic states. rev-vdW-DF2's also tested for a magnet, and the other methods have spin only where it found one. Wavenumbers are with the slab held still, so by the reduced mass the stretch of a bond to one of its atoms is too low, by up to about half where that atom is much the lighter. Reactants and products are each at their lowest found, and apart, from runs that aren't among those timed here. For a metal complex that any cycle doses, a whole silane, H2, O2, O3 and N2O, that is only among the forms in which it lands from the gas. Atoms count as bonded within 1.22 times the sum of their covalent radii plus 0.1 Å, and hollows of different stacking aren't told apart.", "search": "The learned potential PET-MAD began 18 scans and 40 guesses with the bonds half made, and refined the lowest, which it also tried at 24 other places. Another learned potential climbed from 32 copies of the lowest tops. DFT tried 2 of the lowest paths, and a lower one may exist. Moves between sites and conformers are taken to be faster than the step. One calculator jumped between all these structures, which is the likely cause of any warning on its trajectory's energy.", "known_errors": ["Against 15 barriers of small molecules on Ru, Rh, Ir and NiAl, derived from measurements (three are those of functionals that match molecular beams, one of them RPBE), the mean absolute error was 0.41 eV (46% of the mean size) in rev-vdW-DF2, 0.50 (55%) in r²SCAN+rVV10, 0.35 (39%) in optB88-vdW and 0.16 (18%) in RPBE. On average rev-vdW-DF2 put the 7 from the gas 0.56 eV (77%) too low, the 5 splittings on the surface 0.29 eV (31%) too low and the 3 recombinations 0.28 eV (22%) too high. In rev-vdW-DF2, 29 differences between them of over 0.2 eV (0.87 on average) were 58% off, and 86% had the right sign. So rev-vdW-DF2 missed our pass mark (0.2 eV and 25%, with differences under 50% off and 85% right in sign). RPBE met it. Trends between faces are barely tested. No measured case had a halogen, a precursor or a large ligand, or was on Mo or a silicide.", "In all 26 whole reactions that were checked against tabulated enthalpies (of metal halides, carbonyls and RuO₄), all four methods put the way from the gaseous precursor to the film too far uphill, by a mean 1.6 to 1.9 eV a molecule (47% to 57% of the mean size). Their spread doesn't show this error, and how it's shared among the steps is unknown.", "A random 162 steps were searched again on PET-MAD alone, about three times as hard and from another seed. In rev-vdW-DF2 its top was over 0.1 eV lower (about 14% of a typical barrier) in 24, and that much higher in 11. Only 10 of the lower ones were converged saddles that lead to the products, and those were at most 0.5 eV lower.", "As a test of the program alone, VASP made r²SCAN+rVV10 single points on the same structures for 1099 steps of smaller fragments without spin. Its barriers differed from our DFT code's by a mean 0.004 eV (0.6% of their mean size), and by at most 0.03."], "outcome": "On the lowest proposed path DFT couldn't converge this step's saddle, so the barrier is only an estimate, which may be too high or too low. The top is no stationary point: DFT relaxed it with its reacting coordinates held where PET-MAD's path was highest, and with springs on any other bond within the adsorbate that was about to part. Its distances from the slab were held too, as a first relaxation slid away from that point or was otherwise unsound. ", "reaction_energy_eV": {"rev-vdW-DF2": -0.26, "r²SCAN+rVV10": -0.26, "optB88-vdW": -0.24, "RPBE": -0.36, "range": "0.12 eV, 43% of their mean size (0.02 eV without RPBE)", "signs": "agree"}, "in_rev-vdW-DF2": {"apart": {"Ru(tmm)(CO)3*": "Ru to 5 Ru; C to 1 Ru (×4); C to 2 Ru; O to 1 Ru", "O*": "O to 2 Ru", "Ru(CH2C(CH)CH2)(CO)3*": "Ru to 5 Ru; C to 1 Ru (×6); O to 1 Ru", "OH*": "O to 2 Ru"}, "at_the_top": {"bonds_to_the_slab_Å": {"Ru1–Ru(s)": [2.66, 2.75, 2.83, 2.9, 2.98], "C5–Ru(s)": [2.49], "C6–Ru(s)": [2.13], "C9–Ru(s)": [2.14, 2.21], "H11–Ru(s)": [1.92], "C12–Ru(s)": [2.05], "C14–Ru(s)": [2.11, 2.16, 2.21, 2.35], "O18–Ru(s)": [1.93, 2.09]}, "own_bonds_Å": {"Ru1–C2": 2.18, "C2–C5": 1.45, "C5–C6": 1.49, "C5–C9": 1.45, "Ru1–C12": 1.99, "C12–O13": 1.21, "Ru1–O15": 2.26, "C14–O15": 1.29, "Ru1–C16": 1.91, "C16–O17": 1.16}, "bader_charge_e": -2.03, "bader_charges_e": {"Ru1": 0.62, "C2": -0.13, "C5": -0.05, "C6": -0.18, "C9": -0.46, "C12": 0.63, "O13": -1.11, "C14": 0.25, "O15": -1.06, "C16": 0.89, "O17": -1.09, "O18": -0.9}, "work_function_eV": {"clean": 4.87, "with_it": 4.97}, "d_band_centre_of_the_bonded_atoms_when_clean_eV": -1.42, "largest_move_of_a_slab_atom_Å": 0.17, "wavenumbers_cm-1": "1523i 55 60 86 99 112 141 149 161 171 183 210 252 276 289 296 323 347 350 371 396 403 424 432 445 469 472 499 527 546 561 603 762 783 826 930 983 997 1044 1058 1167 1201 1256 1275 1361 1421 1447 1636 1944 2744 2847 2999 3007 3086"}}, "notes": ["Whatever has over nine atoms other than H is in a wider cell than the rest. Each energy is taken against its own cell's clean slab."], "run_times": ["a search for a fragment's poses with the learned potential PET-MAD (117 atoms): 899 s on 16 vCPUs (AMD EPYC).", "a search for a step's saddles with the learned potential PET-MAD (118 atoms): 1,579 s on 16 vCPUs (AMD EPYC).", "rev-vdW-DF2 search for a saddle and its ends in our DFT code, with the learned potential PET-MAD choosing the steps, 2 runs (118 atoms): 5,105 to 17,681 s each on 16 vCPUs (Intel Xeon).", "rev-vdW-DF2 relaxation of a slab in our DFT code (100 atoms): 60 s on 16 vCPUs (AMD EPYC).", "rev-vdW-DF2 single point on a slab in our DFT code, with a search for lower electronic states, 3 runs (100 to 118 atoms): 44 to 2,055 s each on 16 vCPUs (AMD EPYC, Intel Xeon).", "r²SCAN+rVV10 single point on a slab in our DFT code, with a search for lower electronic states, 2 runs (100 to 118 atoms): 226 to 417 s each on 16 vCPUs (AMD EPYC).", "optB88-vdW single point on a slab in our DFT code, with a search for lower electronic states, 2 runs (100 to 118 atoms): 54 to 245 s each on 16 vCPUs (AMD EPYC, Intel Xeon).", "RPBE single point on a slab in our DFT code, with a search for lower electronic states, 2 runs (100 to 118 atoms): 59 to 70 s each on 16 vCPUs (AMD EPYC, Intel Xeon).", "searches for saddles and their ends with a learned potential, and not DFT (118 atoms): 27 s on one shared H100.", "rev-vdW-DF2 relaxation of a held top in our DFT code, with the learned potential PET-MAD choosing the steps (118 atoms): 426 s on 16 vCPUs (Intel Xeon).", "rev-vdW-DF2 force constants of an adsorbate by finite differences in our DFT code, 3 runs (118 atoms): 1,204 to 1,843 s each on 16 vCPUs (AMD EPYC)."]}